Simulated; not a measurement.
{"material": "amorphous Si₆₂N₃₈ at 2.821 g/cm³", "family": "covalent amorphous films", "design": {"base": "Si", "second": "N", "second_percent": 38, "third": null, "third_percent": 0, "fourth": null, "fourth_percent": 0, "packing": 104}, "nominal_atomic_percent": {"N": 38.0, "Si": 62.0}, "method": "One cell of this glass, which learned potentials quenched from the melt and DFT then relaxed. One cell's values scatter about the glass's. Springs hindered gas molecules from forming while it was hot, and where there is Si they also hinder any O from bonding to C or H. The density is an input. So fast a quench leaves far more dangling bonds than a real film has, and the composition may really crystallise or unmix. VASP then calculated the cells in r²SCAN+rVV10 at one k-point, without spin. A cell counts as relaxed if no force is over 0.15 eV/Å. A learned potential proposes how the ions follow a strain or a field, and directions in which it slides are pinned. That can leave one cell's modulus a fifth too high. The moduli are Voigt's averages, an upper bound. Neighbours are counted within 0.4 Å of the sum of their covalent radii but not across four-membered rings, and their means are over the atoms other than hydrogen. The mean bond length averages each kind of bond's median, and leaves out bonds to hydrogen. The formation energy is from the elements' crystals and molecules, whose runs had their own cutoff and k-meshes, with no correction. The electrons' responses are plain r²SCAN's. The spectrum is of independent electrons on a finer mesh, with the empty bands raised by HSE06's shift. The index is at 633 nm, from ε∞ in a finite field, with that spectrum's dispersion. A defect's absorption can pull a cell's index below √ε∞.", "check_against_measurements": {"summary": "Against measurements on deposited films, at their measured densities, this method's mean error, and its root-mean-square error in a change, were: Young's modulus 15% high and 31% (9 cases, and 4 with no value); index 31% high and 76% (10 cases, and 7 with no value); dielectric constant κ 4% low and 23% (13 cases, and 1 with no value). Over amorphous materials of all sorts, they were 1% high and 2% for 50 bond lengths, and 1% high and 13% for 53 coordination numbers. The index did no better than predicting no change. No formation energy or thermal conductivity was compared.", "properties": {"Young's modulus": {"bar": "missed, with an error in a change of 31%, against a bar of 22% and 143% for predicting no change", "least_change_taken_as_resolved": "37%"}, "dielectric constant κ": {"bar": "missed, with an error in a change of 23%, against a bar of 15% and 40% for predicting no change", "least_change_taken_as_resolved": "27%"}, "mean bond length": {"bar": "missed, with an error in a change of 2.7% among films, against a bar of 2% and 22% for predicting no change", "least_change_taken_as_resolved": "4%"}, "mean coordination number": {"bar": "missed, with an error in a change of 13% (15% among films), against a bar of 10% and 69% for predicting no change", "least_change_taken_as_resolved": "17%"}}, "failed": {"refractive index": "an error in a change of 76%, against a bar of 3.5% and 18% for predicting no change"}}, "atoms_in_the_cell": {"N": 38, "Si": 62}, "density_g_per_cm3": 2.821, "youngs_modulus_gpa": 199.564, "mean_coordination": 3.66, "mean_bond_length_angstrom": 1.973, "formation_energy_ev_per_atom": -0.566, "pressure_gpa": 1.801, "bulk_modulus_gpa": 128.039, "shear_modulus_gpa": 80.454, "failures": [], "structure_from_the_learned_potential": {"cubic_cell_side_angstrom": 11.02, "positions_angstrom": {"N": [[7.763, 4.392, 4.765], [1.011, 10.279, 10.755], [8.255, 9.475, 8.291], [2.771, 10.282, 4.531], [9.6, 8.656, 5.708], [9.903, 0.319, 9.269], [10.449, 4.728, 3.788], [6.917, 9.521, 5.884], [5.082, 0.786, 5.328], [2.259, 4.13, 3.948], [5.115, 3.075, 1.17], [8.364, 0.454, 3.66], [8.596, 2.923, 2.721], [8.043, 2.566, 0.117], [7.286, 7.088, 4.217], [10.585, 3.719, 1.127], [0.413, 8.09, 1.095], [0.061, 2.159, 7.635], [9.914, 2.367, 5.057], [9.287, 6.057, 6.278], [6.781, 5.352, 1.743], [8.954, 8.793, 0.027], [1.179, 5.798, 2.064], [1.565, 1.745, 5.264], [9.499, 9.189, 2.701], [9.306, 6.484, 1.919], [10.933, 10.722, 4.43], [4.587, 8.008, 4.905], [9.23, 0.209, 6.512], [0.61, 7.929, 3.94], [2.379, 3.311, 1.344], [4.015, 5.459, 2.119], [9.952, 0.83, 1.21], [0.941, 1.741, 10.476], [3.527, 1.655, 3.162], [1.014, 10.696, 7.054], [3.513, 0.799, 0.423], [2.934, 7.966, 2.575]], "Si": [[3.662, 8.949, 3.767], [10.373, 7.367, 6.577], [4.078, 7.131, 1.526], [3.232, 7.659, 10.459], [9.2, 3.624, 4.139], [7.603, 9.924, 0.372], [4.958, 9.003, 9.691], [6.188, 8.273, 1.38], [4.136, 0.282, 4.002], [8.638, 8.193, 9.407], [2.481, 4.718, 2.369], [7.68, 3.626, 7.814], [3.491, 5.534, 9.512], [10.709, 7.471, 8.894], [4.18, 5.67, 7.266], [0.879, 4.774, 4.82], [8.177, 10.953, 9.23], [5.821, 10.771, 6.504], [5.209, 2.003, 9.214], [8.488, 9.643, 6.59], [10.389, 9.094, 4.195], [1.303, 2.502, 8.784], [6.266, 8.514, 4.601], [3.589, 2.117, 1.527], [5.001, 3.955, 10.501], [2.474, 0.056, 8.004], [5.441, 4.485, 2.354], [7.308, 1.768, 3.133], [2.231, 0.406, 10.358], [8.885, 10.719, 2.172], [4.137, 9.529, 7.595], [1.309, 7.508, 2.421], [6.283, 3.505, 4.379], [6.561, 7.165, 9.414], [3.466, 2.188, 7.759], [7.746, 5.974, 5.486], [3.53, 7.639, 6.257], [1.036, 3.309, 0.306], [1.372, 0.02, 5.29], [5.117, 0.267, 10.76], [9.763, 8.088, 1.384], [10.546, 0.5, 7.639], [5.616, 9.949, 2.86], [6.467, 5.67, 7.46], [10.179, 5.253, 9.309], [10.538, 5.209, 2.151], [2.815, 2.61, 4.469], [6.742, 5.429, 10.973], [7.595, 6.702, 2.501], [8.232, 3.961, 10.039], [9.704, 4.591, 7.15], [9.354, 2.504, 1.283], [6.579, 1.841, 0.897], [10.754, 0.42, 10.749], [6.957, 1.392, 7.849], [2.409, 4.247, 7.22], [1.332, 4.697, 9.512], [1.282, 7.049, 5.362], [1.053, 8.546, 10.587], [4.709, 2.477, 5.77], [0.288, 2.825, 6.018], [9.578, 0.72, 4.87]]}}, "structure_relaxed_by_dft": {"cubic_cell_side_angstrom": 11.02, "positions_angstrom": {"N": [[7.751, 4.399, 4.824], [1.027, 10.227, 10.735], [8.278, 9.454, 8.289], [2.797, 10.264, 4.532], [9.609, 8.692, 5.666], [9.915, 0.278, 9.325], [10.453, 4.765, 3.799], [6.928, 9.556, 5.88], [5.043, 0.824, 5.37], [2.284, 4.109, 3.864], [5.139, 3.05, 1.194], [8.361, 0.456, 3.708], [8.594, 2.933, 2.793], [8.021, 2.589, 0.193], [7.295, 7.081, 4.249], [10.591, 3.667, 1.202], [0.416, 8.037, 1.028], [0.082, 2.082, 7.643], [9.935, 2.41, 5.097], [9.27, 6.116, 6.315], [6.79, 5.356, 1.762], [8.945, 8.801, 0.028], [1.187, 5.793, 2.075], [1.589, 1.733, 5.237], [9.496, 9.202, 2.675], [9.311, 6.494, 1.928], [10.936, 10.772, 4.441], [4.611, 7.941, 4.922], [9.257, 0.218, 6.555], [0.666, 8.08, 3.857], [2.437, 3.292, 1.32], [4.056, 5.456, 2.085], [9.881, 0.8, 1.25], [0.951, 1.645, 10.709], [3.54, 1.631, 3.169], [1.05, 10.662, 7.064], [3.535, 0.76, 0.412], [2.97, 7.968, 2.537]], "Si": [[3.673, 8.903, 3.804], [10.415, 7.394, 6.491], [4.099, 7.123, 1.495], [3.279, 7.592, 10.398], [9.211, 3.665, 4.192], [7.578, 9.9, 0.372], [5.035, 8.956, 9.672], [6.18, 8.288, 1.439], [4.166, 0.269, 4.016], [8.7, 8.179, 9.405], [2.517, 4.709, 2.294], [7.782, 3.638, 7.825], [3.411, 5.473, 9.364], [10.751, 7.46, 8.85], [4.057, 5.264, 7.079], [0.987, 4.99, 4.573], [8.203, 10.938, 9.227], [5.804, 10.785, 6.519], [5.23, 2.027, 9.211], [8.501, 9.658, 6.586], [10.398, 9.152, 4.159], [1.455, 2.98, 8.243], [6.272, 8.501, 4.638], [3.596, 2.073, 1.534], [4.95, 3.979, 10.511], [2.539, 10.973, 8.03], [5.462, 4.467, 2.379], [7.313, 1.787, 3.199], [2.185, 0.442, 10.372], [8.849, 10.724, 2.2], [4.176, 9.425, 7.59], [1.331, 7.527, 2.371], [6.28, 3.506, 4.429], [6.638, 7.131, 9.419], [3.49, 2.057, 7.754], [7.72, 5.975, 5.564], [3.598, 7.447, 6.283], [1.034, 3.216, 0.349], [1.396, 11.019, 5.307], [5.128, 0.276, 10.741], [9.772, 8.093, 1.363], [10.592, 0.459, 7.708], [5.649, 9.956, 2.919], [6.352, 5.639, 7.496], [10.132, 5.283, 9.49], [10.536, 5.199, 2.134], [2.835, 2.618, 4.451], [6.699, 5.419, 10.998], [7.618, 6.7, 2.532], [8.197, 3.967, 10.101], [9.788, 4.741, 7.285], [9.347, 2.49, 1.353], [6.58, 1.831, 0.938], [10.772, 0.397, 10.819], [7.0, 1.402, 7.881], [1.11, 4.758, 6.828], [1.29, 4.679, 9.736], [1.332, 7.155, 5.244], [1.082, 8.517, 10.532], [4.652, 2.571, 5.82], [0.342, 2.719, 6.031], [9.585, 0.749, 4.914]]}}, "run_times": ["melt and quenches on learned NEPs in LAMMPS, and an anneal on PET-MAD-S 1.6, 6 runs (100 atoms): 3,993 to 5,210 s each on 4 vCPUs (AMD EPYC).", "r²SCAN+rVV10 relaxation in VASP, 6 runs (100 atoms): 553 to 1,040 s each on 16 vCPUs (AMD EPYC, Intel Xeon).", "r²SCAN response to a field in VASP, 4 runs (100 atoms): 766 to 2,353 s each on 16 vCPUs (AMD EPYC, Intel Xeon).", "r²SCAN+rVV10 force constants in VASP, 4 runs (100 atoms): 355 to 595 s each on 16 vCPUs (AMD EPYC).", "r²SCAN+rVV10 elastic constants in VASP, 6 runs (100 atoms): 586 to 1,538 s each on 16 vCPUs (AMD EPYC, Intel Xeon).", "HSE06 levels in VASP, 4 runs (100 atoms): 106 to 159 s each on 16 vCPUs (AMD EPYC).", "r²SCAN optical spectrum in VASP, 4 runs (100 atoms): 337 to 503 s each on 16 vCPUs (AMD EPYC)."]}